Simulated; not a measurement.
{"formula": "SrSnS3", "space_group": "Pnma", "property": "point defect", "of": {"defect": "Al on Sn's site"}, "method": {"name": "r²SCAN supercell at one k-point, searched from several starting structures in PBEsol, corrected for its size, and set against HSE06's band edges", "program": "VASP 6.6.1, with our DFT code for the band edges and the permittivity, and pydefect 0.10.1 for the correction", "known_error": "Twenty-four acceptors' levels were 0.26 eV from measured ones on average, and mostly too deep, and localised holes were up to 0.8 eV too deep; formation energies were 0.5 eV off for Schottky and Frenkel pairs, nearly all in halides, and a like calculation of neutral oxygen vacancies was 0.8 eV off."}, "notes": ["Charges from +1 to −1 were calculated, in a supercell of 80 atoms whose images lie 11.4 Å apart. There, at one mean-value k-point, away from Γ, VASP relaxed nine defect structures with PBEsol, and then, with r²SCAN, the best at each charge that the defect held. A relaxation stops, often at its first step in the second functional, once it is predicted to gain under 4 meV more in the first or 8 meV in the second, and that gain is counted. One that runs out of steps may have up to 50 meV left. The size correction (after Kumagai and Oba) uses a static permittivity of 14 to 20 by axis.", "The remaining notes are on the crystal's structure and ground state.", "The gap in r²SCAN is typically 20 to 30% too narrow, by our tests."], "caution": "Some of these results are doubtful; see the notes after them.", "structure": {"cell": {"a": 8.336, "b": 3.888, "c": 14.179}, "sites": [["Sr", "4c", 0.0754, 0.25, 0.1769], ["Sn", "4c", 0.3278, 0.25, 0.9422], ["S", "4c", 0.2039, 0.25, 0.785], ["S", "4c", 0.3472, 0.25, 0.5047], ["S", "4c", 0.4737, 0.25, 0.1043]], "relaxed_in": "r²SCAN", "starting_structure": "a calculated one from the Materials Project"}, "values": {"host_band_gap_eV": 1.61, "stable_charges": [1, 0, -1], "transition_levels": [{"charges": "+1/0", "above_valence_band_eV": null, "below_conduction_band_eV": null}, {"charges": "0/-1", "above_valence_band_eV": 0.45, "below_conduction_band_eV": 1.16}], "formation_energy_with_fermi_level_at_valence_band_top_eV": {"+1": 1.18, "0": 1.37, "-1": 1.82}, "formation_energy_with_fermi_level_in_mid_gap_eV": 1.02, "growth_for_these_energies": {"favours_the_defect": "most", "chemical_potentials_from_elements_at_0_K_eV": {"Al": -3.21, "Sn": -1.16}, "in_equilibrium_with": ["solid SnS₂ from the Materials Project", "solid Sr₂SnS₄ (structure by analogy)", "solid SrAl₂S₄ from the Materials Project", "solid Sr₂SnS₅ (structure by analogy)"]}, "unpaired_electrons": {"+1": 0, "0": 1, "-1": 0}}, "ground_state": {"method": "r²SCAN", "program": "our DFT code", "energy_above_hull_meV_per_atom": 4, "magnetic_order": "none"}, "notes_on_the_results": {"notes": ["Aligned by the mean electrostatic potential, HSE06's valence-band top lies 0.36 eV below r²SCAN's, and its conduction-band bottom 0.12 eV above r²SCAN's, whose gap is 1.12 eV with the supercell's settings. These values leave out spin–orbit coupling, which hardly changes the ground state's gap. Unless it is said below, a deep level stays put while those edges move, so its depth changes by that edge's shift.", "The level (+1/0) isn't settled, since if the localised hole comes out too deep, it comes out too near the valence band. The crossing (+1/−1) doesn't depend on that, and lies 0.32 eV above the valence-band top. At the level (0/−1) the hole is localised on a single S (one with 1 Al, 1 Sn and 3 Sr neighbours), though it is at the point of spreading. Its energy is taken from the orbital that it empties, in the distorted cell with that orbital filled, since r²SCAN would spread it out, and moves with the valence-band top from r²SCAN to HSE06. In our tests holes that spread this far over their neighbours came out 0.2 to 0.3 eV too deep in a cell of the usual size.", "At a charge of −1, it has 6 S at 2.31 to 2.54 Å, where Sn had 6 S at 2.46 to 2.64 Å. At a charge of +1, it has 6 S at 2.30 to 2.66 Å, where Sn had 6 S at 2.46 to 2.64 Å, and lies 0.5 Å off the site, and 2 S atoms have moved 0.7 to 0.8 Å off their sites, and two S have formed a bond of 2.11 Å. At a charge of 0 the defect has the localised hole. 27% of its orbital is on one S, with 22% in all on three more S nearby. The first S's bond to Al, of 2.49 Å, lengthens by 0.16 Å, its bond to Sn, of 2.56 Å, lengthens by 0.04 Å, and its 3 bonds to Sr, of 3.10 to 3.20 Å, change by between −0.06 and +0.17 Å.", "These energies put the crystal 4 meV per atom above its competing phases of other formulas, which is within the functional's error, so it is taken as level with them, which narrows the chemical potentials' range or fixes them.", "The following capture's numbers are only for information, and aren't settled, since the carrier is loosely trapped, and in GaN such a one's emission came out 0.8 eV too low. At a charge of 0 the defect can capture an electron from the conduction-band bottom, which frees 1.16 eV. The atoms then move, by 1.9 amu^½ Å in mass-weighted distance, and give 0.30 eV to phonons, so the emission peaks at 0.86 eV. Of that relaxation, 0.12 eV is the correction for the cell's size, mostly for the ions' polarisation beyond it. The motion and its forces are only those within the cell. By the forces that set off that motion, the phonons' mean energy is 26 meV, and so the Huang–Rhys factor is 11. That makes the band 0.21 eV wide at half its height in the cold, and 0.30 eV at 300 K. The two states' parabolas cross 0.63 eV up, which is the classical barrier to capture without light. Any error in HSE06's gap passes into these energies.", "These numbers aren't settled, and are only for information. Counted from the valence-band top, the runs put the level (+1/0) at 0.20 eV.", "The charge 0 is stable by only 0.13 eV, which is within this method's error, so it may not be stable at all. This Al has no valence electron left to give once the defect's charge is −1, so at +1 the further holes are on the host's atoms. Only the nearest neighbours are listed, so longer bonds may be left out."]}, "run_times": {"this_property": ["Our DFT code, r²SCAN single point (20 atoms, 24 k-points): 17 s on 4 vCPUs (AMD EPYC).", "Our DFT code, HSE06 single point with band energies (20 atoms, 32 k-points, bands at 4 k-points): 2.6 min on 32 vCPUs (AMD EPYC).", "Our DFT code, r²SCAN single point with band energies (20 atoms, 42 k-points, bands at 4 k-points): 23 s on 4 vCPUs (AMD EPYC).", "Our DFT code, r²SCAN DFPT Γ-point phonons, permittivity and Born charges with their ground state (20 atoms, 60 k-points, further k-points of its own for the field's response): 1.7 min on 16 vCPUs (AMD EPYC).", "pydefect, finite-size charge corrections, 16 runs: 2 to 4 s each on 4 vCPUs (AMD EPYC), summing to 43 s.", "Its runs, timed or not, include those on the perfect crystal, and any on an element, but not those behind its hull of competing phases."]}}